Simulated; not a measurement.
{"formula": "EuTiO3", "space_group": "Pm-3m", "property": "the electronic and static permittivities, Born charges and optical vibrations at Γ", "method": {"name": "the dielectric response, starting from the crystal as relaxed in r²SCANh", "program": "our DFT code", "run_in": "PBEsol+U", "as_run": ["A magnet's response isn't set up here in r²SCANh, and r²SCAN gave no gap of 0.3 eV or more, so the crystal was relaxed again in PBEsol+U, with a U of 8.8 eV on Eu. Its cell is then 0.2% larger, and its gap on the k-mesh is 1.31 eV."], "in_general": "Perturbation theory gives the electronic permittivity and, except in most magnets, the Born charges. Where it can't take the ground state's functional, another stands in. Harmonic vibrations give the ions' part. Against measurements, r²SCAN's electronic permittivity was typically 5% off (HSE06's 2%), at worst 31% high or 66% low, and the top frequency 3%. Across 120 crystals, r²SCAN's static permittivity was typically 4% off below 20, and 21% above. Our DFT code gives the electrons' response and force constants. A repeat uses VASP. Our own scripts take slopes where runs give only forces or Berry phases, impose symmetry and sum rules, find the modes, and apply Gonze and Lee's formulas.", "caveats": ["In our tests on other crystals, without a U, PBEsol's electronic permittivity was typically 10% above measurement, and more at narrow gaps.", "In our tests r²SCAN's ε∞ was 7% above measurement in GaAs, but 29% in Cu₂O, whose band edge has d states."]}, "notes": ["Our DFT code calculated the response to a field and the vibrations at Γ by perturbation theory in PBEsol+U, for the relaxed crystal, in its magnetic order."], "caution": "Some of these results are doubtful; see the notes after them.", "values": {"electronic_permittivity": 6.91, "static_permittivity": null, "refractive_index": 2.629, "birefringence": 0, "lowest_optical_vibration_at_Γ_in_cm⁻¹": -81, "highest_vibration_at_Γ_without_the_longitudinal_shift_in_cm⁻¹": 527, "highest_vibration_at_Γ_with_the_longitudinal_shift_in_cm⁻¹": 737}, "structure": {"cell": {"a": 3.891}, "sites": [["Eu", "1a", 0, 0, 0], ["Ti", "1b", 0.5, 0.5, 0.5], ["O", "3c", 0, 0.5, 0.5]], "relaxed_in": "r²SCANh", "starting_structure": "a measured one from the Crystallography Open Database"}, "notes_on_the_results": {"notes": ["A magnet's response isn't set up here in r²SCANh, and r²SCAN gave no gap of 0.3 eV or more, so the crystal was relaxed again in PBEsol+U, with a U of 8.8 eV on Eu. Its cell is then 0.2% larger, and its gap on the k-mesh is 1.31 eV. In our tests on other crystals, without a U, PBEsol's electronic permittivity was typically 10% above measurement, and more at narrow gaps.", "Electronic permittivity ε∞, with the ions held: 6.91. Well below the gap and above the vibrations, the mean gives a refractive index of 2.629. In PBEsol+U, whose gaps are usually too narrow, the least direct gap is only 1.31 eV, so the index and the figures that follow from it may be too large. In our tests r²SCAN's ε∞ was 7% above measurement in GaAs, but 29% in Cu₂O, whose band edge has d states.", "Born charges in e, as means over directions: Eu +2.72, Ti +7.38, O −3.37 (principal values −5.79, −2.16 and −2.16).", "The static permittivity is too unsure to count as a result. A vibration at Γ is imaginary, at 81i cm⁻¹, so in PBEsol+U the crystal would distort, unless zero-point motion or heat holds it. The ions' response holds only at a minimum. Moving the atoms along the vibration at 81i cm⁻¹ would lower the space group to P4mm, R3m or Amm2, or further, depending on how its components are combined. From the electrons and the real vibrations alone, the static permittivity would be 17.8.", "Optical vibrations at Γ, without the longitudinal shift, in cm⁻¹: 81i* (×3), 138* (×3), 223 (×3), 527* (×3). Those marked * are infrared-active. The lowest one's kinetic energy is 77% O and 16% Ti, and the highest one's 100% O. With the field that a long polar wave brings, the highest frequency in any direction is 737 cm⁻¹, and that vibration's kinetic energy is 80% O and 20% Ti."], "on_the_method": {"caveats": ["In PBEsol+U, whose gaps are usually too narrow, the least direct gap is only 1.31 eV, so the index and the figures that follow from it may be too large.", "The static permittivity is too unsure to count as a result. A vibration at Γ is imaginary, at 81i cm⁻¹, so in PBEsol+U the crystal would distort, unless zero-point motion or heat holds it."]}}, "run_times": {"this_calculation": ["Our DFT code, r²SCAN single point, 2 runs (10 atoms, spin-polarised): 11 s (4×4×4 k-mesh) and 30 s (9×9×9 k-mesh) on 4 vCPUs (Intel Xeon).", "Our DFT code, r²SCAN relaxation (10 atoms, 7×7×7 k-mesh, spin-polarised, 5 steps): 21 s on 16 vCPUs (Intel Xeon).", "Our DFT code, r²SCAN+U single point, 2 runs (10 atoms, spin-polarised): 9 s (4×4×4 k-mesh) and 15 s (9×9×9 k-mesh) on 4 vCPUs (Intel Xeon).", "Our DFT code, r²SCAN+U relaxation (10 atoms, 7×7×7 k-mesh, spin-polarised, 4 steps): 8 s on 16 vCPUs (AMD EPYC).", "Our DFT code, PBEsol+U single point, 2 runs (10 atoms, spin-polarised): 8 s (7×7×7 k-mesh) and 10 s (4×4×4 k-mesh) on 4 vCPUs (Intel Xeon).", "Our DFT code, PBEsol+U relaxation (10 atoms, 4×4×4 k-mesh, spin-polarised, 4 steps): 11 s on 4 vCPUs (Intel Xeon).", "Our DFT code, PBEsol+U single point with band energies, 2 runs (10 atoms, 7×7×7 k-mesh, spin-polarised): 8 s (bands at 12 k-points) and 14 s (bands at 32 k-points) on 4 vCPUs (Intel Xeon).", "Our DFT code, PBEsol+U DFPT Γ-point phonons, permittivity and Born charges with their ground state (10 atoms, 6×6×6 k-mesh, 6×6×6 k-mesh for the field's response in a reduced basis, spin-polarised): 2.8 min on 16 vCPUs (AMD EPYC).", "Together these used 60 vCPU-minutes."]}}